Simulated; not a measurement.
{"formula": "Co7Ni3", "space_group": "Amm2", "property": "surface energy and work function", "of": {"face": "(0 0 1)", "terminations": ["CoNi, with 2 Co at 1.72 Å beneath it as cut", "CoNi, with CoNi at 1.69 Å and 2 Co at 3.41 Å beneath it as cut"]}, "method": {"name": "r²SCAN on a slab", "program": "dft", "known_error": "In our r²SCAN tests on four faces of Fe and Ni, work functions were 0.25 to 1.0 eV too low, and Fe's mean surface energy matched measurement; other magnets' are untested."}, "notes": ["The slab was started in the crystal's magnetic order, and no other was tried at the face.", "The surface stress is rough: in our test on one face of a metal, it went from 0.8 to 1.9 N/m with the mesh and the thickness.", "The moments are sizes, for each element's outermost atoms, however deep those lie. Each is within a sphere whose radius is about 0.4 of its atom's shortest bond, so a change in that bond at the face changes the value by that alone.", "The cut breaks 31.9 Co–Ni (2.44 to 2.45 Å), 16.0 Co–Co (2.45 Å) and 16.0 Ni–Ni (2.45 Å) bonds per nm², for the two new faces together.", "The slab's two sides differ, so its energy and stress are their means, and any pair of numbers is in the order of the terminations.", "The slab is bare and stoichiometric. A learned potential (PET-OMat) chose its cut and starting positions, from which r²SCAN relaxed it, with its middle held. A reconstruction may have been missed, and no other thickness was tried.", "The remaining notes are on the crystal's structure and ground state.", "r²SCAN puts the magnetic metals Cr, Fe and Co too low in energy beside many of their compounds, so one that has been made can seem unstable, most of all where that element is among its competing phases.", "r²SCAN can give a metal moments that are too large, or that the real one lacks, and can choose the wrong order."], "values": {"mean_surface_energy_J_per_m2": 2.46, "work_function_eV": [4.55, 4.64], "mean_tensile_surface_stress_averaged_over_directions_N_per_m": 3.0, "outer_atoms_move_out_from_slab_middle_A": [{"Co": -0.01, "Ni": -0.04}, {"Ni": -0.04, "Co": -0.01}], "moment_within_spheres_of_topmost_atoms_μB": [{"Co": 2.1, "Ni": 0.85}, {"Co": 2.15, "Ni": 0.86}], "their_moment_within_spheres_in_the_crystal_μB": [{"Co": 2.0, "Ni": 0.74}, {"Co": 2.02, "Ni": 0.76}]}, "structure": {"cell": {"a": 3.536, "b": 3.542, "c": 17.067}, "sites": [["Co", "2a", 0, 0, 0], ["Co", "2a", 0, 0, 0.2009], ["Co", "2a", 0, 0, 0.4008], ["Co", "2a", 0, 0, 0.6006], ["Co", "2b", 0.5, 0, 0.0999], ["Co", "2b", 0.5, 0, 0.3013], ["Co", "2b", 0.5, 0, 0.7013], ["Ni", "2a", 0, 0, 0.8019], ["Ni", "2b", 0.5, 0, 0.4995], ["Ni", "2b", 0.5, 0, 0.9006]], "relaxed_in": "r²SCAN", "starting_structure": "a calculated one from the Alexandria database", "slab": {"atoms": 20, "thickness_A": 17.1, "surface_cell": {"a": 3.54, "b": 3.54, "gamma": 90.0}}}, "ground_state": {"method": "r²SCAN", "program": "dft", "energy_above_hull_meV_per_atom": 22, "magnetic_order": "ferromagnetic"}, "run_times": {"this_property": ["The learned potential PET-OMat, first guess at the structure, which DFT may not use (10 atoms): 12 s on 4 vCPUs (Intel Xeon).", "The learned potential PET-OMat, screening and relaxations of candidate slabs, 3 runs (at most 96 atoms): from 26 s (1 face) to 2.5 min (14 faces) on 16 vCPUs (AMD EPYC), summing to 3.5 min.", "r²SCAN relaxation in a fixed cell, 3 runs (spin-polarised, cell with vacuum): from 1.9 min (20 atoms, 121 k-points, 5 steps) to 18 min (30 atoms, 55 k-points, 4 steps) on 16 vCPUs (Intel Xeon), summing to 27 min.", "r²SCAN single point, 6 runs (spin-polarised): from 1.9 min (10 atoms, 2,048 k-points) to 11 min (60 atoms, 66 k-points, cell with vacuum) on 16 vCPUs (Intel Xeon), summing to 27 min.", "Together these used 15 vCPU-hours.", "These runs were for 3 cuts of its faces together."]}}